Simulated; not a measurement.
{"formula": "MnIrO4", "space_group": "I4_1md", "property": "magnetic ordering temperature, exchange couplings and magnons", "method": {"name": "r²SCAN linear response, with a classical Monte Carlo", "program": "The DFT code and UppASD 6.0.2"}, "notes": ["These values belong to the calculated collinear order, which may well not be the real one, and another order would have others.", "The spins are turned slightly, with all the electrons free to relax, and the energy is mapped on E = −Σ J e·e over pairs of unit vectors, so a positive J favours parallel spins.", "The response leaves out the U with which the crystal was relaxed.", "The model leaves out anisotropy, which can hold a collinear order against a small gain.", "The Curie–Weiss temperature is much rougher than an ordering temperature, and can have the wrong sign where couplings compete.", "A coupling's neighbours are the number of such pairs that an atom of its first site has, on average.", "An element's sites are numbered as they come in the structure.", "The values leave out spin–orbit coupling.", "The remaining notes are on the crystal's structure and ground state.", "The magnetic orders were compared without spin–orbit coupling, which is strong on Ir, and can change which is lowest.", "r²SCAN+U can choose the wrong magnetic order, or give one to a crystal that really has none."], "caution": "Some of these results are doubtful; see the notes after them.", "structure": {"cell": {"a": 6.347, "c": 6.043}, "sites": [["Mn", "4a", 0, 0, 0], ["Ir", "4a", 0, 0, 0.4971], ["O", "8b", 0, 0.1949, 0.7531], ["O", "8b", 0, 0.1943, 0.2397]], "relaxed_in": "r²SCAN+U (U = 1.7 eV on Mn)", "starting_structure": "a calculated one from the Alexandria database"}, "values": {"curie_temperature_K": null, "mean_field_temperature_K": null, "curie_weiss_temperature_K": 56, "model_keeps_the_order": false, "magnon_bandwidth_meV": null, "mean_spins_with_what_they_induce_μB": {"Mn": 2.04}, "chief_couplings": [{"pair": "Mn–Mn", "distance_Å": 3.51, "neighbours": 4, "J_meV": -5.34}, {"pair": "Mn–Mn", "distance_Å": 5.41, "neighbours": 8, "J_meV": 1.77}, {"pair": "Mn–Mn", "distance_Å": 5.53, "neighbours": 4, "J_meV": 0.86}, {"pair": "Mn–Mn", "distance_Å": 6.04, "neighbours": 2, "J_meV": 1.95}, {"pair": "Mn–Mn", "distance_Å": 6.35, "neighbours": 2, "J_meV": 4.8}, {"pair": "Mn–Mn", "distance_Å": 6.35, "neighbours": 2, "J_meV": 0.43}, {"pair": "Mn–Mn", "distance_Å": 8.76, "neighbours": 4, "J_meV": 0.57}, {"pair": "Mn–Mn", "distance_Å": 8.76, "neighbours": 4, "J_meV": 0.24}]}, "ground_state": {"method": "r²SCAN+U", "program": "dft", "energy_above_hull_meV_per_atom": 16, "magnetic_order": "ferrimagnetic", "kind_of_order_is_decided_in_this_method": false}, "notes_on_the_results": {"notes": ["An oxide or a halide without a gap is often a false metal, whose couplings can be far from the real crystal's.", "In this calculation it is a metal. The moments on Ir (0.55 μB) and O1 (0.11 μB) count as induced, and not as spins. Induced moments are by Hirshfeld's partitioning.", "All of one atom's couplings add up to: Mn +14.4 meV. The model fades them out between 12 and 24 Å, and each sum is of the faded ones, though the chief couplings are given whole.", "Cooled in UppASD, the model ends in another collinear order, 16 meV per spin below this order. That gain is 69.5% of the cooled state's energy. In that state the Mn–Mn pairs at 3.51 Å that are parallel in this order have a mean cosine of −1.00, and the Mn–Mn pairs at 5.53 Å that are parallel in this order have a mean cosine of −1.00.", "In a classical Monte Carlo (UppASD) the cooled state orders at 148 K, against 183 K in mean field. Since that state isn't the collinear order that was calculated, neither of its temperatures is given as a value. Couplings from small turns may not hold so far from the calculated order, so they suggest only that turning some spins would lower it.", "The response is on a k-mesh of 729 points, with a smearing of 0.1 eV.", "A metal's distant couplings converge slowly. In our test on 142 metals of up to 16 atoms, by the force theorem, a k-mesh 1.5 times as fine, with the couplings faded out by 36 Å, changed the mean-field temperature by a median 1%. It changed those stiffnesses and magnon speeds that we would give as values by a median 3%, and one in ten by over 14%, and it reversed the order's stability against small turns in 9 of the metals.", "The remaining notes are on the crystal's structure and ground state.", "The magnetic order is undecided, since the lowest states are too close to rank with confidence.", "The crystal comes out as a metal with its U, which suits insulators: a U favours moments, and an order of charges or orbitals that would open a gap can be missed.", "Spin–orbit coupling takes the ground state's density of states at the Fermi level from 0.31 to 0.40 per eV per atom."]}, "run_times": {"this_property": ["r²SCAN single point (12 atoms, 5×5×5 k-mesh, spin-polarised, light settings): 16 s on 4 vCPUs (AMD EPYC).", "r²SCAN single point with exchange couplings (12 atoms, 9×9×9 k-mesh, spin-polarised): 12 min on 8 vCPUs (Intel Xeon).", "UppASD, classical Heisenberg Monte Carlo temperature scan with the model's ground state (2 spins and 978 couplings per cell, supercells of some thousands of spins): 7.8 min on 2 vCPUs (AMD EPYC).", "Together these used 1.9 vCPU-hours."]}}